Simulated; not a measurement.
{"series": "BHI* → BI* + H*, on the clean faces of conductors", "what_changes": "the face", "about": "These values are gathered from the members' own records, and the series may have further members that aren't given here. A pair of members is compared in the methods that have both. The methods disagree on it if two put it in opposite orders, each by more than any stated margin, and it's otherwise too close to tell if one is within that margin. Signs are counted likewise. A percentage is null where the mean size is within the margin. Agreement between methods doesn't show that they're right.", "quantities": [{"quantity": "the reaction's energy, in eV", "methods_and_checks": ["Plane-wave PAW DFT. rev-vdW-DF2 made the structures and vibrations, from starts that learned potentials proposed, and r²SCAN+rVV10, optB88-vdW and RPBE are single points on those structures. optB88-vdW is close kin to rev-vdW-DF2, so their agreement shows little, and RPBE has no dispersion, so it binds large fragments too weakly. A star marks what is adsorbed. Each fragment is alone in its cell on a clean face, where a film that grows is crowded and rough. Energies are electronic, with no zero-point energy unless they say so. Against 9 binding energies of H, O and small molecules on Ru, Rh and Ir, derived from measurements, the mean absolute error was 0.33 eV (29% of the mean size) in rev-vdW-DF2, 0.49 (43%) in r²SCAN+rVV10, 0.33 (29%) in optB88-vdW and 0.29 (25%) in RPBE. In rev-vdW-DF2, all of them were too strong. RPBE's error is mostly that of NH₃ and two alkanes, which it binds too weakly or not at all. In rev-vdW-DF2, 7 differences between them of over 0.2 eV (0.61 on average) were 25% off, and 100% had the right sign. So rev-vdW-DF2 missed our pass mark (0.2 eV and 25%, with differences under 50% off and 85% right in sign). Trends between faces are barely tested. No measured case had a halogen, a precursor or a large ligand, or was on Mo or a compound."], "members": [{"member": "Mo(110)", "rev-vdW-DF2": -0.08, "r²SCAN+rVV10": -0.14, "optB88-vdW": -0.06, "RPBE": -0.06}, {"member": "Mo(321)", "rev-vdW-DF2": -0.07, "r²SCAN+rVV10": -0.18, "optB88-vdW": -0.1, "RPBE": -0.29}], "agreement": {"margin": 0.05, "all methods but RPBE": {"on_each_member's_sign": {"agree": 2, "disagree": 0}, "on_each_pair's_order": {"agree": 0, "disagree": 0, "too_close_to_tell": 1}}, "all methods": {"on_each_member's_sign": {"agree": 2, "disagree": 0}, "on_each_pair's_order": {"agree": 0, "disagree": 0, "too_close_to_tell": 1}}, "r²SCAN+rVV10 against rev-vdW-DF2": {"on_each_member's_sign": {"agree": 2, "disagree": 0}, "on_each_pair's_order": {"agree": 0, "disagree": 0, "too_close_to_tell": 1}, "mean_difference": -0.085, "mean_absolute_difference_as_percent_of_the_mean_size": 113.3, "mean_absolute_difference_in_changes_between_members_as_percent_of_their_mean_size": null}, "optB88-vdW against rev-vdW-DF2": {"on_each_member's_sign": {"agree": 2, "disagree": 0}, "on_each_pair's_order": {"agree": 0, "disagree": 0, "too_close_to_tell": 1}, "mean_difference": -0.005, "mean_absolute_difference_as_percent_of_the_mean_size": 33.3, "mean_absolute_difference_in_changes_between_members_as_percent_of_their_mean_size": null}, "RPBE against rev-vdW-DF2": {"on_each_member's_sign": {"agree": 2, "disagree": 0}, "on_each_pair's_order": {"agree": 0, "disagree": 0, "too_close_to_tell": 1}, "mean_difference": -0.1, "mean_absolute_difference_as_percent_of_the_mean_size": 160.0, "mean_absolute_difference_in_changes_between_members_as_percent_of_their_mean_size": null}}}, {"quantity": "the barrier, as the rise from the reactants to the highest of them, the top and the products, in eV", "methods_and_checks": ["Plane-wave PAW DFT. rev-vdW-DF2 made the structures and vibrations, from starts that learned potentials proposed, and r²SCAN+rVV10, optB88-vdW and RPBE are single points on those structures. optB88-vdW is close kin to rev-vdW-DF2, so their agreement shows little, and RPBE has no dispersion, so it binds large fragments too weakly. A star marks what is adsorbed. Each fragment is alone in its cell on a clean face, where a film that grows is crowded and rough. Energies are electronic, with no zero-point energy unless they say so. Against 15 barriers of small molecules on Ru, Rh, Ir and NiAl, derived from measurements (three are those of functionals that match molecular beams, one of them RPBE), the mean absolute error was 0.41 eV (46% of the mean size) in rev-vdW-DF2, 0.50 (55%) in r²SCAN+rVV10, 0.35 (39%) in optB88-vdW and 0.16 (18%) in RPBE. On average rev-vdW-DF2 put the 7 from the gas 0.56 eV (77%) too low, the 5 splittings on the surface 0.29 eV (31%) too low and the 3 recombinations 0.28 eV (22%) too high. In rev-vdW-DF2, 29 differences between them of over 0.2 eV (0.87 on average) were 58% off, and 86% had the right sign. So rev-vdW-DF2 missed our pass mark (0.2 eV and 25%, with differences under 50% off and 85% right in sign). RPBE met it. Trends between faces are barely tested. No measured case had a halogen, a precursor or a large ligand, or was on Mo or a silicide."], "members": [{"member": "Mo(110)", "note": "On the lowest proposed path DFT couldn't converge this step's saddle, so the barrier is only an estimate, which may be too high or too low. ", "rev-vdW-DF2": 0.36, "r²SCAN+rVV10": 0.33, "optB88-vdW": 0.41, "RPBE": 0.4}, {"member": "Mo(321)", "note": "Further bonds part past its top. ", "r²SCAN+rVV10": 0.7, "optB88-vdW": 0.76, "RPBE": 0.66}]}]}